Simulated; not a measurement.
{"material": "amorphous SiO₂/largely crystalline HfO₂ with an oxide layer of 75% Sn and 25% Nb", "family": "dipole layers between amorphous silica and largely crystalline hafnia", "design": {"dopant": "Sn", "codopant": "Nb", "share": 25}, "added_cations_1e14_per_cm2": {"Nb": 1.81, "Sn": 5.44}, "method": "Learned potentials made this structure. NEP89 quenched the two films, and PET-MAD relaxed them, and then, with every mass set to 25 u, melted the middle of the stack at 5000 K, held it at 3200 K for 4.5 ps, cooled it to 1400 K in 9 ps and then to 100 K, and relaxed it. r²SCAN at 500 eV (PAW, Γ point, dipole correction) then relaxed it for up to 12 steps, towards 0.12 eV/Å. Atoms tagged 0 stayed where the potentials put them, and those tagged 2 moved as one body. The undoped stacks' and crystalline oxides' values were calculated beforehand in the DFT code, with the same PAW files. A threshold shift is the vacuum step of a blank, which is the same stack with a layer of HfO₂, less this stack's.", "check_against_measurements": "This method missed its check: for six elements, differences between mean shifts were 0.32 V off, where 0.25 was allowed and predicting no change gives 0.44. That supports a large change's direction, and not its size. The other quantities are unchecked. No measured shift was compared for Nb. No measured shift was compared for Sn.", "limits": "There is no silicon channel, gate metal or fixed charge, and the layer was put at the interface by hand. The potentials have no explicit long-range electrostatics. PET-MAD's energies favour large dipoles more than r²SCAN's do, so it probably exaggerates differences between layers. The slab's free faces can set its gap. The melt's height is fixed by an assumed volume for each oxide, which the added thickness mostly repeats.", "note": "This is one small glass. Its step scatters from glass to glass by 0.6 to 1.2 V, depending on the layer, so only the mean of many is a prediction. A state's shares are as the DFT code divides it among the atoms, and another division would give other shares.", "zero_of_the_shifts": "The blank only adds HfO₂ to HfO₂, which should shift nothing, yet its vacuum step lies 0.26 ± 0.05 V from that of the stack with no layer, for an unknown cause. So the zero of these shifts is unsure by about that much, and those from the blank were mostly more negative than the measured ones. This layer's mean shift is negative from the blank and positive from the stack with no layer, so the calculation doesn't show which way it moves a threshold.", "threshold_shift_of_all_cells_V": {"mean": -0.129, "standard_error": 0.076, "cells": 112, "mean_from_the_stack_with_no_layer": 0.129}, "r2SCAN": {"vacuum_step_hafnia_less_silica_eV": -0.396, "slab_gap_eV": 2.209, "highest_filled_state_shares": {"Si": 0.0, "O": 0.94, "Hf": 0.05, "Nb": 0.0, "Sn": 0.0}, "lowest_empty_state_shares": {"Si": 0.01, "O": 0.53, "Hf": 0.04, "Nb": 0.08, "Sn": 0.34}, "threshold_shift_V": -1.009, "largest_force_left_eV_per_angstrom": 0.118, "dopants": {"Nb": {"effective_coordination_number": 4.66, "oxygen_bond_angstrom": 1.91, "share_of_its_oxygens_on_Si": 0.5, "share_of_its_oxygens_on_Hf": 0.4}, "Sn": {"effective_coordination_number": 5.0, "oxygen_bond_angstrom": 2.017, "share_of_its_oxygens_on_Si": 0.04, "share_of_its_oxygens_on_Hf": 0.85}}, "Si_O_Si_bridges": 45, "oxygens_on_one_Si": 6, "O_O_bonds": 0}, "structure_from_the_learned_potentials": {"cell_angstrom": [10.5, 10.5, 29.0], "elements": "Si O Si O O Si Si O Si O O O O Si O Si O O O O Si O Si O O Si Si Si O O O O Si O O Si O O O Si O O O Si O Si O O O O O O O Si Si O O O O O O O Si Si Si O Si O O Si O O O Hf O O O Hf Hf O Hf O O O O O O O O O O Hf O O O Hf O O O Hf O O O O O Hf O O O Hf O Hf O Hf Hf O Hf O O O O O Hf Hf O Hf Hf O O O Hf O Hf Hf O O Hf O O O Hf O Hf Hf O Nb O Sn O Nb O O Sn Sn O O O O Sn O O Sn O O O O O Sn O", "tags": "0000110001101111111110100001111010101101010011010100110011100000000011001221112122121221222111111121221122212212212212111222111122122112212221111111111111111111111111111", "positions_angstrom": [[4.75, 7.036, 8.498], [2.42, 5.132, 5.752], [0.911, 1.338, 6.017], [9.968, 1.146, 5.248], [5.496, 0.9, 11.662], [7.376, 5.68, 9.186], [4.015, 5.354, 6.129], [6.361, 6.863, 8.708], [9.177, 10.267, 5.681], [10.137, 7.9, 9.669], [7.323, 2.805, 11.739], [8.077, 5.046, 7.85], [3.136, 2.193, 11.157], [4.098, 0.952, 10.803], [6.485, 4.602, 10.037], [1.909, 9.3, 10.974], [3.155, 4.607, 10.098], [0.407, 6.215, 11.514], [4.49, 0.886, 9.237], [1.885, 8.964, 9.375], [1.8, 4.737, 9.21], [4.184, 5.686, 7.738], [3.885, 7.377, 11.575], [8.884, 2.545, 7.962], [4.571, 6.675, 5.341], [6.017, 2.934, 6.104], [1.333, 4.062, 6.345], [7.014, 1.266, 11.206], [2.39, 7.97, 11.767], [9.146, 7.831, 12.308], [3.184, 10.232, 11.227], [9.097, 10.41, 7.321], [0.615, 4.645, 11.7], [2.568, 8.235, 5.36], [7.586, 2.861, 14.399], [8.727, 3.839, 6.989], [0.504, 9.904, 11.531], [7.043, 1.212, 9.586], [7.56, 3.459, 5.9], [9.619, 7.065, 10.979], [10.188, 4.301, 6.352], [8.203, 0.263, 11.688], [1.618, 2.688, 5.511], [0.97, 7.788, 8.713], [1.547, 6.288, 8.825], [9.814, 0.497, 11.382], [4.386, 8.223, 7.437], [10.1, 1.54, 12.646], [6.209, 0.022, 7.356], [9.853, 0.941, 9.816], [0.701, 8.116, 7.179], [10.209, 9.089, 5.16], [0.624, 4.086, 10.165], [3.33, 3.768, 11.479], [6.171, 10.5, 5.726], [0.667, 1.459, 7.616], [8.452, 6.157, 10.3], [4.87, 3.78, 11.965], [4.128, 7.228, 9.973], [5.818, 1.536, 5.265], [7.659, 10.104, 5.15], [1.819, 3.884, 7.867], [4.148, 8.184, 5.815], [5.887, 1.155, 8.466], [1.2, 8.951, 5.874], [4.926, 4.071, 5.712], [9.696, 1.158, 8.207], [5.078, 9.391, 5.225], [9.803, 4.23, 12.589], [6.394, 4.188, 11.6], [1.77, 10.483, 5.886], [5.759, 2.565, 7.675], [6.158, 8.622, 17.831], [4.273, 2.429, 23.425], [0.272, 9.433, 21.837], [6.696, 4.308, 20.2], [2.485, 7.687, 16.382], [5.399, 9.201, 19.698], [6.939, 7.679, 22.322], [2.438, 9.806, 14.125], [4.275, 5.928, 23.424], [3.13, 0.68, 23.847], [8.872, 9.37, 18.315], [5.572, 7.678, 23.795], [2.428, 0.546, 16.34], [0.275, 5.931, 21.837], [5.523, 9.432, 21.838], [5.216, 8.131, 12.197], [0.32, 4.179, 23.792], [8.049, 2.429, 22.034], [8.051, 5.93, 22.032], [5.328, 5.829, 19.749], [6.732, 7.678, 20.146], [4.279, 2.474, 14.71], [1.385, 4.139, 20.179], [2.641, 7.798, 18.563], [1.14, 2.592, 18.158], [8.811, 2.421, 18.28], [8.379, 4.18, 23.845], [7.944, 7.48, 18.234], [5.52, 2.431, 21.838], [3.131, 7.68, 23.846], [1.475, 0.712, 20.121], [9.397, 7.446, 19.711], [0.27, 2.428, 21.834], [9.524, 2.428, 23.421], [3.128, 4.18, 23.849], [3.972, 5.995, 17.883], [5.57, 4.178, 23.794], [9.527, 9.428, 23.425], [6.566, 0.371, 19.861], [9.524, 5.928, 23.422], [0.323, 0.68, 23.794], [0.31, 5.046, 16.375], [1.688, 4.18, 22.321], [2.801, 9.43, 22.035], [2.504, 0.894, 18.357], [5.523, 5.929, 21.837], [3.718, 2.374, 18.273], [2.307, 4.662, 16.189], [9.344, 4.196, 19.976], [8.381, 0.681, 23.849], [4.275, 9.43, 23.423], [6.938, 0.68, 22.323], [1.382, 7.766, 20.145], [0.021, 5.797, 19.763], [6.511, 9.106, 15.88], [5.431, 10.266, 14.721], [2.798, 2.43, 22.036], [2.802, 5.928, 22.035], [2.726, 4.09, 18.549], [5.571, 0.681, 23.796], [1.687, 0.679, 22.32], [1.432, 9.312, 15.79], [8.152, 7.794, 16.222], [8.05, 9.43, 22.041], [1.689, 7.68, 22.32], [4.114, 7.552, 19.919], [8.38, 7.677, 23.848], [0.322, 7.681, 23.793], [6.937, 4.18, 22.32], [6.708, 5.868, 18.172], [3.729, 6.069, 15.967], [10.427, 2.442, 19.763], [1.313, 5.911, 18.193], [9.318, 2.875, 13.767], [7.232, 0.32, 16.595], [10.402, 9.363, 19.725], [10.209, 9.262, 14.926], [5.722, 6.812, 13.524], [6.787, 5.379, 12.646], [6.437, 3.245, 17.268], [5.913, 3.265, 15.435], [9.144, 7.736, 14.332], [3.678, 9.702, 18.672], [7.162, 8.015, 14.009], [10.231, 3.375, 15.266], [4.938, 7.562, 15.141], [7.762, 4.136, 18.524], [10.37, 6.307, 15.004], [3.935, 4.508, 19.975], [3.73, 0.61, 14.751], [4.013, 6.131, 12.627], [1.157, 9.351, 17.996], [5.289, 5.116, 14.984], [9.284, 5.46, 17.741], [2.016, 4.176, 12.403], [7.927, 0.629, 18.421], [9.421, 0.651, 19.968]]}, "structure_after_r2SCAN": {"cell_angstrom": [10.5, 10.5, 29.0], "elements": "Si O Si O O Si Si O Si O O O O Si O Si O O O O Si O Si O O Si Si Si O O O O Si O O Si O O O Si O O O Si O Si O O O O O O O Si Si O O O O O O O Si Si Si O Si O O Si O O O Hf O O O Hf Hf O Hf O O O O O O O O O O Hf O O O Hf O O O Hf O O O O O Hf O O O Hf O Hf O Hf Hf O Hf O O O O O Hf Hf O Hf Hf O O O Hf O Hf Hf O O Hf O O O Hf O Hf Hf O Nb O Sn O Nb O O Sn Sn O O O O Sn O O Sn O O O O O Sn O", "tags": "0000110001101111111110100001111010101101010011010100110011100000000011001221112122121221222111111121221122212212212212111222111122122112212221111111111111111111111111111", "positions_angstrom": [[4.75, 7.036, 8.498], [2.42, 5.132, 5.752], [0.911, 1.338, 6.017], [9.968, 1.146, 5.248], [5.492, 0.873, 11.642], [7.357, 5.66, 9.163], [4.015, 5.354, 6.129], [6.361, 6.863, 8.708], [9.177, 10.267, 5.681], [10.108, 7.87, 9.608], [7.339, 2.762, 11.647], [8.077, 5.046, 7.85], [3.117, 2.159, 11.193], [4.09, 0.939, 10.79], [6.461, 4.558, 9.962], [1.907, 9.276, 10.971], [3.145, 4.57, 10.088], [0.379, 6.191, 11.488], [4.48, 0.912, 9.226], [1.877, 8.961, 9.366], [1.792, 4.733, 9.208], [4.184, 5.686, 7.738], [3.843, 7.333, 11.53], [8.884, 2.545, 7.962], [4.571, 6.675, 5.341], [6.017, 2.934, 6.104], [1.333, 4.062, 6.345], [7.011, 1.214, 11.176], [2.353, 7.917, 11.723], [9.112, 7.844, 12.18], [3.197, 10.196, 11.197], [9.097, 10.41, 7.321], [0.581, 4.62, 11.677], [2.568, 8.235, 5.36], [7.496, 2.744, 14.227], [8.727, 3.839, 6.989], [0.481, 9.838, 11.485], [7.053, 1.157, 9.563], [7.56, 3.459, 5.9], [9.604, 7.027, 10.906], [10.188, 4.301, 6.352], [8.19, 0.216, 11.677], [1.618, 2.688, 5.511], [0.97, 7.788, 8.713], [1.542, 6.283, 8.826], [9.801, 0.431, 11.349], [4.386, 8.223, 7.437], [10.134, 1.489, 12.568], [6.209, 0.022, 7.356], [9.838, 0.91, 9.8], [0.701, 8.116, 7.179], [10.209, 9.089, 5.16], [0.609, 4.071, 10.141], [3.319, 3.745, 11.477], [6.171, 10.5, 5.726], [0.667, 1.459, 7.616], [8.448, 6.1, 10.26], [4.883, 3.739, 11.898], [4.074, 7.194, 9.934], [5.818, 1.536, 5.265], [7.659, 10.104, 5.15], [1.819, 3.884, 7.867], [4.148, 8.184, 5.815], [5.887, 1.155, 8.466], [1.2, 8.951, 5.874], [4.926, 4.071, 5.712], [9.696, 1.158, 8.207], [5.078, 9.391, 5.225], [9.752, 4.177, 12.513], [6.402, 4.136, 11.52], [1.77, 10.483, 5.886], [5.759, 2.565, 7.675], [6.18, 8.497, 17.552], [4.245, 2.2, 23.088], [0.244, 9.203, 21.499], [6.652, 4.088, 19.869], [2.428, 7.511, 16.021], [5.36, 9.003, 19.388], [6.911, 7.45, 21.985], [2.306, 9.705, 13.823], [4.247, 5.698, 23.086], [3.102, 0.45, 23.509], [8.888, 9.148, 17.998], [5.544, 7.448, 23.457], [2.287, 0.419, 16.032], [0.247, 5.702, 21.499], [5.495, 9.202, 21.501], [5.174, 8.085, 12.104], [0.292, 3.949, 23.454], [8.021, 2.2, 21.696], [8.023, 5.7, 21.694], [5.286, 5.604, 19.419], [6.696, 7.463, 19.812], [4.153, 2.386, 14.382], [1.35, 3.934, 19.83], [2.628, 7.601, 18.23], [1.111, 2.365, 17.858], [8.777, 2.213, 17.988], [8.351, 3.95, 23.507], [7.904, 7.278, 17.972], [5.492, 2.201, 21.5], [3.103, 7.451, 23.508], [1.439, 0.464, 19.785], [9.379, 7.242, 19.42], [0.242, 2.199, 21.496], [9.496, 2.199, 23.084], [3.1, 3.95, 23.512], [3.926, 5.828, 17.537], [5.542, 3.949, 23.456], [9.499, 9.199, 23.087], [6.55, 0.155, 19.542], [9.496, 5.699, 23.084], [0.295, 0.451, 23.456], [0.293, 4.93, 16.112], [1.66, 3.95, 21.983], [2.773, 9.201, 21.697], [2.482, 0.697, 18.034], [5.495, 5.699, 21.5], [3.692, 2.176, 17.856], [2.266, 4.456, 15.898], [9.301, 3.986, 19.666], [8.353, 0.452, 23.511], [4.247, 9.2, 23.086], [6.91, 0.45, 21.986], [1.366, 7.568, 19.803], [-0.015, 5.578, 19.449], [6.486, 9.02, 15.628], [5.241, 10.203, 14.689], [2.77, 2.201, 21.698], [2.774, 5.699, 21.697], [2.686, 3.874, 18.188], [5.543, 0.452, 23.458], [1.659, 0.449, 21.982], [1.35, 9.152, 15.517], [8.082, 7.555, 15.951], [8.022, 9.2, 21.703], [1.661, 7.45, 21.983], [4.088, 7.346, 19.581], [8.352, 7.447, 23.511], [0.294, 7.451, 23.455], [6.909, 3.95, 21.983], [6.678, 5.654, 17.847], [3.651, 5.899, 15.637], [10.387, 2.235, 19.448], [1.28, 5.738, 17.869], [9.238, 2.781, 13.634], [7.36, 0.166, 16.261], [10.402, 9.159, 19.41], [10.107, 9.194, 14.707], [5.736, 6.738, 13.395], [6.834, 5.328, 12.535], [6.377, 3.018, 17.012], [5.787, 3.085, 15.207], [9.085, 7.634, 14.165], [3.667, 9.505, 18.318], [7.112, 8.036, 13.765], [10.158, 3.228, 15.125], [4.978, 7.417, 15.01], [7.728, 3.923, 18.214], [10.351, 6.199, 14.742], [3.903, 4.279, 19.599], [3.554, 0.54, 14.447], [3.982, 6.074, 12.565], [1.141, 9.159, 17.669], [5.272, 4.963, 14.762], [9.257, 5.265, 17.452], [1.99, 4.162, 12.38], [7.93, 0.406, 18.129], [9.4, 0.436, 19.657]]}, "run_times": ["melt and quench of 2 cells with the learned potential PET-MAD, 64 runs (169 atoms): 3,264 to 5,570 s each on 4 vCPUs (AMD EPYC, Intel Xeon).", "r²SCAN relaxation, 126 runs (169 atoms): 157 to 1,310 s each on 16 vCPUs (AMD EPYC, Intel Xeon).", "HSE06 single point, 3 runs (169 atoms): 434 to 859 s each on 16 vCPUs (AMD EPYC, Intel Xeon)."]}